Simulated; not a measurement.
{"formula": "Cr3Ge", "space_group": "Pm-3n", "property": "optical response and colour of a metal", "method": {"name": "r²SCAN", "program": "dft", "known_error": "In our tests on 21 metals, its reflectance near 633 nm missed the measured one by 4 percentage points in the median, but by 19 to 28 in copper, TiN and AuAl₂, and in an earlier test by 38 in VN."}, "notes": ["The spectrum is that of independent particles, without local fields or spin–orbit coupling. The free electrons' damping isn't calculated, but taken as 0.1 eV. The transitions between bands are smeared by 0.1 eV, and their lifetimes, which would smooth peaks and dips, are left out.", "A reflectance is a flat surface's at normal incidence, and the colour is that of its mirror reflection in daylight. They and ε are means over polarisations. The film is free-standing and has that mean ε, and the sunlight is AM1.5G. The sphere is far smaller than the wavelength, and a value for a range is a mean over photon energy.", "These are the figures of the magnetic order that is given, and can change much with that order. The plasma energy and colour can be far off if the moments are false. Its magnetic order, with its orbitals, has less symmetry than the structure, and so adds to any difference between polarisations. Domains, or warmth, would average that part out.", "The lowest plasmon is taken as the first energy at which ε₁ rises through zero with an ε₂ under 2, or under 5 if that zero is sharp. The strongest peak of energy loss can lie far higher. Over 8 eV ε₁ often grazes zero, so the plasmon can be many eV wide, and another zero could have counted. Its energy hasn't been tested against measurement.", "The remaining notes are on the crystal's structure and ground state.", "r²SCAN puts the magnetic metals Cr, Fe and Co too low in energy beside many of their compounds, so one that has been made can seem unstable, most of all where that element is among its competing phases.", "r²SCAN can give a metal moments that are too large, or that the real one lacks, and can choose the wrong order."], "caution": "The crystal's structure or ground state is in some doubt; see the notes after the results.", "values": {"unscreened_plasma_energy_of_free_electrons_eV": 2.73, "lowest_plasmon_eV": 20.43, "interband_onset_eV": null, "reflectance_percent": {"450 nm": 55, "550 nm": 53, "633 nm": 56, "650 nm": 57}, "permittivity_at_633_nm": {"ε1": 3.4, "ε2": 26}, "interband_ε2": {"0.5 eV": 62, "0.75 eV": 32, "1 eV": 30, "1.25 eV": 29, "1.5 eV": 31, "2 eV": 25, "3 eV": 20, "5 eV": 10}, "colour_CIELAB": {"L*": 78, "a*": 1, "b*": -1, "C*": 2}, "sunlight_absorbed_by_an_opaque_piece_percent": 44, "daylight_through_a_10_nm_film_percent": 19, "width_of_hyperbolic_range_eV": null, "absorption_of_a_small_sphere_in_water_um2_per_um3": {"400 to 700 nm": 10, "700 to 1350 nm": 3.6}, "mean_interband_ε2_from_800_to_2500_nm": 34}, "structure": {"cell": {"a": 4.676}, "sites": [["Cr", "6c", 0.25, 0, 0.5], ["Ge", "2a", 0, 0, 0]], "relaxed_in": "r²SCAN", "starting_structure": "a calculated one from the Materials Project"}, "ground_state": {"method": "r²SCAN", "program": "dft", "energy_above_hull_meV_per_atom": 37, "magnetic_order": "antiferromagnetic"}, "notes_on_the_results": {"notes": ["The free electrons' plasma energy is 2.73 eV (2.8 at 35° from a, 2.8 at 45° from b and 2.6 at 55° from a). The mean ε₁ first rises through zero at 0.32 eV, but with an ε₂ of 80 that is too damped to count as a plasmon. The lowest zero that is sharp, or has little loss, is the plasmon at 20.43 eV.", "The mean ε₂ of the transitions between bands is already over 1 at 0.3 eV, the lowest energy that is looked at, so no onset is given. A clear window, in which it stays under 1 just above the plasmon, is looked for only where the plasmon lies under 5 eV.", "At 633 nm, depending on the polarisation, the reflectance runs from 51 to 58%, a contrast of 8 points by the unrounded values.", "The absorption of a small sphere of it in water has no strong, clear peak between 0.5 and 5 eV, but rises to 49 μm² per μm³ by 5 eV. The sphere's plasmon needs ε₁ near −3.5 and a small ε₂.", "From 2.71 eV to 3.38 eV, ε₁ is negative for one polarisation and positive for another, and that is the widest of several such stretches. But to count as hyperbolic it has to be larger in size than ε₂ in both, and no such range is 0.05 eV wide. Within that stretch it comes nearest at 2.92 eV, where ε is −1.5 + 19i at 38° from b and 4.8 + 24i at 55° from a.", "The order of its spins splits polarisations that the structure makes alike, so its contrast between polarisations and any hyperbolic range may owe something to that order, and aren't given as values.", "The remaining notes are on the crystal's structure and ground state.", "In its magnetic order, a distortion strains the crystal by up to 0.8% and shifts atoms by up to 0.01 Å, which is averaged out in the structure that is given."]}, "run_times": {"this_property": ["r²SCAN single point with independent-particle optics (8 atoms, 864 k-points, 63 empty bands, spin-polarised): 48 min on 16 vCPUs (Intel Xeon)."]}}